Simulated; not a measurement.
{"formula": "Pd5AuBi2", "space_group": "Pmma", "property": "Mössbauer parameters", "of": {"nucleus": "197Au"}, "method": {"name": "r²SCAN", "program": "dft", "known_error": "Those of linear gold(I) were 11 to 38% too small, and those of square-planar gold(III) up to 1.9 mm/s off, most of all where the measured one is near zero."}, "notes": ["Spin–orbit coupling is left out, which can move the gradients at and beside Au and Bi. In our tests it moved some heavy elements' by next to nothing, and Bi's in Bi₂Se₃ by over half."], "structure": {"cell": {"a": 9.386, "b": 6.378, "c": 4.767}, "sites": [["Pd", "2a", 0, 0, 0], ["Pd", "4h", 0, 0.246, 0.5], ["Pd", "4k", 0.25, 0.2462, 0.0934], ["Au", "2f", 0.25, 0.5, 0.5764], ["Bi", "2b", 0, 0.5, 0], ["Bi", "2e", 0.25, 0, 0.5924]], "relaxed_in": "r²SCAN", "starting_structure": "a calculated one, made by putting other elements into a structure from the Materials Project or the Crystallography Open Database and relaxing it with the learned potential PET-OMat"}, "values": {"sites": {"Au": {"isomer_shift_mm_per_s": null, "quadrupole_splitting_mm_per_s": 0.17, "Vzz_1e21_V_per_m2": 1.6, "asymmetry": 0.28, "Vzz_axis": "along b"}}}, "ground_state": {"method": "r²SCAN", "program": "dft", "energy_above_hull_meV_per_atom": 24, "magnetic_order": "none"}, "notes_on_the_results": {"notes": ["The parameters are for atoms at rest. Velocities are for the γ ray of 77.3 keV. The splitting has the sign of eQVzz, for the ground level's tabulated quadrupole moment Q of +547 mb (Stone, IAEA, INDC(NDS)-0833, 2021).", "At Au the isomer shift comes out as +0.96 mm/s.", "At Au, a coarser mesh of k-points changes the quadrupole splitting by 0.01 mm/s.", "By Löwdin's projections in the DFT code, Au's d orbitals hold 9.75 electrons, and dxy + dx²−y² − (dxz + dyz)/2 − dz² is 0.00, with z along the axis of Vzz. These counts move charge from anions to cations, so they compare only between sites with like neighbours, and to about 0.03 electron. A positive imbalance makes Vzz more positive, but uneven p orbitals, which aren't counted, often outweigh it.", "The isomer shift is against a source in Pt, from the density at the nucleus by a straight line that is fitted to the measured shifts of 12 sites. It misses those by nearly a fifth of their range, so the shift isn't given as a value."]}, "run_times": {"this_property": ["r²SCAN single point with electric field gradients (16 atoms, 700 k-points): 2.2 min on 4 vCPUs (Intel Xeon).", "r²SCAN single point with electric field gradients on a coarser k-mesh as a check (16 atoms, 320 k-points): 2.3 min on 4 vCPUs (Intel Xeon).", "r²SCAN single point (16 atoms, 320 k-points): 19 s on 16 vCPUs (AMD EPYC).", "Together these used 23 vCPU-minutes."]}}